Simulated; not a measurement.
{"formula": "CaCu2O4", "space_group": "I4_1/a", "property": "relaxed structure and formation energy", "method": {"name": "r²SCAN", "program": "dft", "known_error": "On oxides and halides in our tests, it missed measured formation enthalpies by 0.07 eV per atom and volumes by 1% on average. Its competing phases and elements may have used any of our builds. Put on one zero, their energies agreed within 0.13 meV per atom in nine of ten, but about one magnetic run in fifty ended in another state."}, "notes": ["A learned potential took the relaxation's first steps, and DFT finished it. No distortion of lower symmetry was looked for, except any that an order of spins or orbitals brings, so the crystal may be unstable against one.", "The hull is built from a list of measured and predicted phases of these elements, in the same method. Most of those were relaxed by a learned potential and then loosely by DFT, which in a few left the potential's cell as it was.", "In our tests the cohesive energies of 22 transition metals missed by 0.4 eV per atom on average, and a compound carries its elements' errors in proportion.", "The formation energy is relative to fcc Ca, fcc Cu and O₂ molecules.", "The relaxed crystal is itself among the listed phases, one from the Materials Project.", "In our tests on oxides and fluorides of Cu or Ag that is beyond divalent, the gap in r²SCAN was typically 45 to 65% narrower than HSE06's, which may itself be too wide."], "structure": {"origin_choice": 2, "cell": {"a": 5.706, "c": 9.391}, "sites": [["Ca", "4a", 0, 0.25, 0.125], ["Cu", "8d", 0, 0, 0.5], ["O", "16f", 0.1423, 0.0246, 0.3257]], "relaxed_in": "r²SCAN", "before_relaxation": {"source": "a calculated one from the Materials Project", "space_group": "I4_1/a", "origin_choice": 2, "cell": {"a": 5.71, "c": 9.414}, "sites": [["Ca", "4a", 0, 0.25, 0.125], ["Cu", "8d", 0, 0, 0.5], ["O", "16f", 0.1428, 0.0252, 0.3259]]}}, "values": {"formation_energy_eV_per_atom": -1.502, "energy_above_hull_meV_per_atom": 0, "cohesive_energy_eV_per_atom": 4.54, "band_gap_eV": 0.97, "gap_is_direct": false, "least_direct_gap_eV": 1.02, "density_g_per_cm3": 5.02, "volume_Å3_per_atom": 10.92, "magnetic_order": "none", "dimensions_of_bonding": 3, "is_polar": false, "nearest_neighbours_Å": {"Cu–O": 1.83, "Ca–O": 2.42}, "neighbours": {"Ca": "8 O (4 at 2.42 and 4 at 2.46 Å) [distorted CaO₈ triangular dodecahedron]", "Cu": "4 O at 1.83 Å and 2 Cu at 2.85 Å [CuO₄ square, angles 87 to 93°]", "O": "2 Cu at 1.83 Å (116° apart) and 2 Ca at 2.42 and 2.46 Å"}, "shortest_distances_of_other_pairs_Å": {"Ca–Cu": 3.4, "Ca–Ca": 3.69}, "lowest_mixture_of_other_formulas": [{"formula": "Ca2Cu2O5", "space_group": "Pna2_1", "share_of_atoms": 0.643, "formation_energy_eV_per_atom": -1.87, "structure_is_from": "the Materials Project"}, {"formula": "Cu3O4", "space_group": "P2_1/c", "share_of_atoms": 0.333, "formation_energy_eV_per_atom": -0.668, "structure_is_by_analogy": true}, {"formula": "O2", "space_group": "C2/m", "share_of_atoms": 0.024, "formation_energy_eV_per_atom": -0.028, "structure_is_from": "the Materials Project"}], "energy_above_that_mixture_meV_per_atom": -76}, "notes_on_the_results": {"notes": ["Through its 8 O, Ca shares edges with 4 Ca and 4 Cu, and corners with 8 Cu. Through its 4 O, Cu shares edges with 2 Ca, and corners with 4 Ca and 4 Cu (Cu–O–Cu 116°).", "Learned potentials relaxed some other structures of this formula and put them higher, and DFT didn't calculate them, so one may still be lower. The nearest are in space groups Pbcm and I4_1/amd, and are estimated to lie about 25 and 135 meV per atom higher.", "No lower state came from starting with parallel or opposed spins.", "The band gap is indirect, from a point near k = (0.14, 0.43, 0) to Γ. The least direct gap lies at Γ. Here k is in the reciprocal axes of the conventional cell."]}, "run_times": {"relaxation_and_ground_state": ["The learned potential PET-MAD, first guess at the structure, which DFT may not use (14 atoms): 12 s on 4 vCPUs (Intel Xeon).", "r²SCAN single point, 4 runs (14 atoms): from 4 s (75 k-points, light settings) to 7 s (256 k-points) on 4 vCPUs (AMD EPYC), summing to 23 s.", "r²SCAN single point (14 atoms, 75 k-points, spin-polarised, light settings): 8 s on 16 vCPUs (AMD EPYC).", "r²SCAN relaxation (14 atoms, 5×5×5 k-mesh, 5 steps): 4 s on 16 vCPUs (AMD EPYC).", "r²SCAN single point with band energies (14 atoms, 144 k-points, bands at 127 k-points): 6 s on 16 vCPUs (AMD EPYC).", "r²SCAN single point with band energies (14 atoms, 144 k-points, bands at 26 k-points): 6 s on 4 vCPUs (AMD EPYC).", "Together these used 7.5 vCPU-minutes."]}}